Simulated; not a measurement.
{"formula": "YCrTiO6", "space_group": "Cc", "property": "orbital make-up of the electronic states", "method": {"name": "r²SCAN+U (U = 1 eV on Cr and 1.4 eV on Ti), with Löwdin's projections of the states", "program": "our DFT code", "known_error": "In our tests on eleven compounds of Cr to Ni, VASP's U, which acts on other orbitals than our DFT code's, gave the d states 1 to 9 points more of the valence edge, in one made the lowest empty state another band's, and moved the d states' centre up by up to 0.4 eV and the anion's p down by up to 0.6 in the five where those were compared, while another choice of orbitals often changes a share by 10 to 60% of itself."}, "notes": ["Our DFT code projects the states on free atoms' orbitals, made orthogonal by Löwdin's method, and our own script averages over energy, so counts and shares are approximate.", "A shell's centre is the mean energy of the middle 80% of its filled states, over all its element's atoms, and its marks are the means around their 10% and 90% points. Its count includes its share of the bonds, so a formally empty shell has one too.", "What a shell has below the lowest energy that is counted, as in the 2s bands of N, O and F, is left out, so its count can be short.", "Energies are from the valence-band top, and states are counted down to −12 eV. A shell may have gaps between its marks, so its centre is a mean and needn't be a level. Weight in a distant band can pull a mark far out, and the centre too.", "The U lowers the filled states of the shell that it acts on and raises the empty ones, so these figures depend on its size.", "The shares of the highest filled and the lowest empty state are means over any states that are degenerate with them. Those within 0.3 eV can differ, since a flatter band nearby can outweigh that state.", "The rest of the states lies in shells that aren't named, such as most elements' outer s, or in no orbital, as between the atoms. Most metals' empty p shells aren't projected on, so their neighbours' counts and shares take in part of that weight.", "The d shell of Y is wide enough to take in part of the neighbours' states, so its weight in the filled states can be too high.", "The remaining notes are on the crystal's structure and ground state.", "r²SCAN+U can choose the wrong magnetic order, or give one to a crystal that really has none.", "With a U, an order of the d orbitals can distort a crystal far more than it really does."], "caution": "The crystal's structure or ground state is in some doubt; see the notes after the results.", "values": {"filled_shells": {"Y 4d": {"electrons_per_atom": 1.0, "centre_eV": -3.36, "lower_mark_eV": -5.0, "upper_mark_eV": -1.3}, "Cr 3d": {"electrons_per_atom": 3.8, "centre_eV": -4.02, "lower_mark_eV": -5.3, "upper_mark_eV": -0.7}, "Ti 3d": {"electrons_per_atom": 1.9, "centre_eV": -3.47, "lower_mark_eV": -5.0, "upper_mark_eV": -1.5}, "O 2p": {"electrons_per_atom": 4.8, "centre_eV": -2.83, "lower_mark_eV": -4.9, "upper_mark_eV": -1.0}}, "shares_within_0.3_eV_of_the_valence_band_top_percent": {"O 2p": 51, "Cr 3d": 42, "Y 4d": 2, "Ti 3d": 2, "the rest": 4}, "shares_within_0.3_eV_of_the_conduction_band_bottom_percent": {"Cr 3d": 56, "O 2p": 36, "Ti 3d": 2, "Y 4d": 2, "the rest": 4}, "shares_of_the_highest_filled_state_percent": {"O 2p": 55, "Cr 3d": 39, "Ti 3d": 2, "Y 4d": 1, "the rest": 3}, "shares_of_the_lowest_empty_state_percent": {"Cr 3d": 58, "O 2p": 32, "Ti 3d": 3, "Y 4d": 2, "the rest": 5}, "other_spins_edge_below_the_valence_band_top_eV": 0.71, "other_spins_edge_above_the_conduction_band_bottom_eV": 1.05, "top_and_bottom_have_opposite_spins": false}, "structure": {"cell": {"a": 5.006, "b": 8.667, "c": 9.716, "beta": 90.59}, "sites": [["Y", "4a", 0, 0.0046, 0], ["Cr", "4a", 0.0048, 0.3388, 0.2613], ["Ti", "4a", 0.0106, 0.326, 0.7272], ["O", "4a", 0.1518, 0.4982, 0.1383], ["O", "4a", 0.188, 0.1897, 0.1336], ["O", "4a", 0.2091, 0.1754, 0.6366], ["O", "4a", 0.3295, 0.3168, 0.354], ["O", "4a", 0.351, 0.3166, 0.8502], ["O", "4a", 0.386, 0.0101, 0.8541]], "relaxed_in": "r²SCAN+U (U = 1 eV on Cr and 1.4 eV on Ti)", "starting_structure": "a calculated one from the Open Quantum Materials Database"}, "ground_state": {"method": "r²SCAN+U", "program": "our DFT code", "energy_above_hull_meV_per_atom": 106, "magnetic_order": "ferromagnetic"}, "notes_on_the_results": {"notes": ["The remaining notes are on the crystal's structure and ground state.", "The crystal's relaxation began in space group P-31c with 18 atoms in the primitive cell, and didn't keep that symmetry.", "The electrons with a U may settle in several states, and this is the lowest that a search found in this cell.", "In our tests on oxides of tetravalent or pentavalent Cr, so narrow a gap in r²SCAN with a U was typically a quarter of HSE06's. So it may be several times too narrow, though the only one that we could set against measurement was too wide."]}, "run_times": {"this_property": ["Our DFT code, r²SCAN+U single point with density of states (18 atoms, 147 k-points, 1,014-point k-mesh for the density of states, spin-polarised): 2.3 min on 16 vCPUs (AMD EPYC)."]}}